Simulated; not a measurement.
{"formula": "Zr3NbCo8", "space_group": "R3m", "property": "electric field gradients and quadrupole couplings", "method": {"name": "r²SCAN", "program": "dft", "known_error": "In our tests on 74 crystals, none a known magnet or with a U, 83 quadrupole couplings lay typically 10% from the measured ones, but small ones can be far off, and in four salts with nearly degenerate d orbitals Fe's Mössbauer splittings were mostly 1.6 to 3 times too large."}, "notes": ["The gradients are for atoms at rest. Vzz is the tensor's principal value of largest size. A coupling is the size of eQVzz/h, for the isotope's tabulated quadrupole moment Q (Stone, IAEA, INDC(NDS)-0833, 2021). A site's number counts its element's sites in the structure's order.", "The gradients are those of the magnetic state, whose order, uneven filling of the orbitals or slight distortion can give a site a gradient or an asymmetry that the structure's symmetry forbids. Where it makes a site's atoms differ, the largest is given. An NQR line leaves out the hyperfine field of that order, which would split it.", "The remaining notes are on the crystal's structure and ground state.", "r²SCAN puts the magnetic metals Cr, Fe and Co too low in energy beside many of their compounds, so one that has been made can seem unstable, most of all where that element is among its competing phases.", "r²SCAN can give a metal moments that are too large, or that the real one lacks, and can choose the wrong order."], "caution": "Some of these results are doubtful; see the notes after them.", "structure": {"cell": {"a": 4.881, "c": 23.91}, "sites": [["Zr", "3a", 0, 0, 0], ["Zr", "3a", 0, 0, 0.1272], ["Zr", "3a", 0, 0, 0.5068], ["Nb", "3a", 0, 0, 0.6311], ["Co", "3a", 0, 0, 0.3152], ["Co", "3a", 0, 0, 0.8157], ["Co", "9b", 0.1666, 0.8334, 0.8992], ["Co", "9b", 0.1669, 0.8331, 0.3987]], "relaxed_in": "r²SCAN", "starting_structure": "a calculated one, made by putting other elements into a structure from the Materials Project or the Crystallography Open Database and relaxing it with the learned potential PET-OMat"}, "values": {"sites": {"Zr1": {"Vzz_1e21_V_per_m2": 1.63, "asymmetry": 0.0, "isotope": "91Zr", "quadrupole_coupling_size_MHz": 6.93, "highest_NQR_line_MHz": 2.08}, "Zr2": {"Vzz_1e21_V_per_m2": 0.38, "asymmetry": 0.0, "isotope": "91Zr", "quadrupole_coupling_size_MHz": 1.63, "highest_NQR_line_MHz": 0.49}, "Zr3": {"Vzz_1e21_V_per_m2": -0.11, "asymmetry": 0.0, "isotope": "91Zr", "quadrupole_coupling_size_MHz": 0.471, "highest_NQR_line_MHz": 0.141}, "Nb": {"Vzz_1e21_V_per_m2": -0.02}, "Co1": {"Vzz_1e21_V_per_m2": -3.46, "asymmetry": 0.0, "isotope": "59Co", "quadrupole_coupling_size_MHz": 35.2, "highest_NQR_line_MHz": 7.54}, "Co2": {"Vzz_1e21_V_per_m2": -4.34, "asymmetry": 0.0, "isotope": "59Co", "quadrupole_coupling_size_MHz": 44.1, "highest_NQR_line_MHz": 9.45}, "Co3": {"Vzz_1e21_V_per_m2": -3.79, "asymmetry": 0.06, "isotope": "59Co", "quadrupole_coupling_size_MHz": 38.5, "highest_NQR_line_MHz": 8.24}, "Co4": {"Vzz_1e21_V_per_m2": -4.17, "asymmetry": 0.13, "isotope": "59Co", "quadrupole_coupling_size_MHz": 42.3, "highest_NQR_line_MHz": 9.05}}}, "ground_state": {"method": "r²SCAN", "program": "dft", "energy_above_hull_meV_per_atom": 58, "magnetic_order": "ferromagnetic"}, "notes_on_the_results": {"notes": ["At Nb, a coarser mesh of k-points changes the gradient by 158%.", "By Löwdin's projections, Nb's d orbitals hold 4.50 electrons, and dxy + dx²−y² − (dxz + dyz)/2 − dz² is +0.08, with z along the axis of Vzz. These counts move charge from anions to cations, so they compare only between sites with like neighbours, and to about 0.03 electron. A positive imbalance makes Vzz more positive, but uneven p orbitals, which aren't counted, often outweigh it.", "At Zr1, Zr2, Zr3, Co1, Co2, Co3 and Co4, a coarser mesh of k-points may change the gradient by up to a quarter, or by 0.04 × 10²¹ V/m² where it is small.", "At Nb the asymmetry comes out as 0.00, with Vzz along c (towards a neighbouring Zr), and 93Nb's coupling and highest NQR line as 0.12 and 0.02 MHz. Only Vzz is given as a value, and it shows only that the gradient is near zero, since in a metal so small a one may be mostly the k-mesh's noise."]}, "run_times": {"this_property": ["r²SCAN single point with electric field gradients, 2 runs (12 atoms, spin-polarised): 52 s (500 k-points) and 1.9 min (1,323 k-points) on 16 vCPUs (AMD EPYC).", "r²SCAN single point (12 atoms, 784 k-points, spin-polarised): 84 s on 16 vCPUs (AMD EPYC).", "Together these used 66 vCPU-minutes."]}}